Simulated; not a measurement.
{"formula": "HfNbFe2", "space_group": "P4/mmm", "property": "magnetocrystalline anisotropy and orbital moments", "method": {"name": "r²SCAN with spin–orbit coupling, in the projected form, by second variation, summed by tetrahedra", "program": "dft", "known_error": "On 20 ferromagnetic metals in our tests, given their measured structures and orders, it had the measured easy direction for 16 and the anisotropy constant within a factor of two for 10, but another order can reverse its sign. r²SCAN has no unique form for spins that can tilt. On 60 random magnets with small cells, in the DFT code but with smearing, older PAW data and coarser k-meshes, the spin–orbit part in its multicollinear form, which we trust less, differed from the projected form's by a median of 21%, and had the other sign for 6. In the projected form, second variation came within 10% of self-consistent runs for 56 of the 58 of those that had both."}, "notes": ["The anisotropy is for 0 K, and includes the dipolar energy. We haven't tested the orbital moments against measurements.", "The remaining notes are on the crystal's structure and ground state.", "r²SCAN puts the magnetic metals Cr, Fe and Co too low in energy beside many of their compounds, so one that has been made can seem unstable, most of all where that element is among its competing phases.", "r²SCAN can give a metal moments that are too large, or that the real one lacks, and can choose the wrong order."], "caution": "Some of these results are doubtful; see the notes after them.", "structure": {"cell": {"a": 3.09, "c": 6.297}, "sites": [["Hf", "1a", 0, 0, 0], ["Nb", "1b", 0, 0, 0.5], ["Fe", "2h", 0.5, 0.5, 0.2629]], "relaxed_in": "r²SCAN", "starting_structure": "a calculated one from the Alexandria database"}, "values": {"anisotropy_constant_MJ_per_m3": 0.16, "anisotropy_energy_meV_per_magnetic_atom": 0.031, "easy_axis": "a", "hard_axis": "c", "direction_is_clear_of_the_k_point_error": true, "orbital_moments_μB": {"spins along a": {"Fe": 0.024}, "spins along b": {"Fe": 0.026}}}, "ground_state": {"method": "r²SCAN", "program": "dft", "energy_above_hull_meV_per_atom": 156, "magnetic_order": "antiferromagnetic"}, "notes_on_the_results": {"notes": ["In the calculated order, spins are parallel out to 2.99 Å, and opposed in half of the Fe–Fe pairs at 3.09 Å and in none at 3.31 Å. The real crystal's pattern can be another.", "Spin–orbit coupling is added to the collinear state by second variation. In r²SCAN the spin moments within atomic spheres are Fe ±1.55 μB.", "The easiest direction is a. Spins along b cost 0.0306 meV per magnetic atom more, and along c, the hardest, 0.0795. The barrier between the first two is K = 0.163 MJ/m³, to within about 0.081 from the k-points and how they are summed. The order has less symmetry than the crystal, and this is for the domain whose spins are reversed by the shortest step along b and kept by that along a.", "In meV per magnetic atom, the energy along b less that along a is made of −0.0217 from spin–orbit coupling in second variation with smearing, +0.0304 from removing the smearing and +0.0219 from the dipolar fields between the atoms (without a sample's shape). Half the change in each element's spin–orbit energy is Hf −0.0664, Nb −0.0425, Fe +0.0974. That splits what two elements cause together equally between them, and would add up to the first part if second order were exact. The shares leave out what removing the smearing adds, so they are at best a rough guide to which element causes the anisotropy.", "Orbital moments are means over a site's atoms, projected on orthogonalised (Löwdin) atomic orbitals, in second variation, and positive where parallel to the atom's spin.", "The elements' parts nearly cancel, so second variation may be far off a self-consistent result.", "The dipolar part is summed over the spin density of the run without spin–orbit coupling. It leaves out each atom's field on itself, taking an atom to be all the points that lie nearest to it. With touching spheres as the atoms, it would be +0.0201 meV per magnetic atom, in place of +0.0219.", "In its projected form, r²SCAN sees the spin density only along the direction that is being tested, so a tilt of the spins away from that direction has no exchange field.", "The finest k-mesh has 2,592 points. The directions' energies are summed on it by tetrahedra, which have no smearing but converge more slowly with the k-mesh. The density, the spin and orbital moments and the elements' shares have a Gaussian smearing of 0.1 eV. The PAW data and the cutoff, of 561 eV, are the defaults of the DFT code.", "The remaining notes are on the crystal's structure and ground state.", "In its magnetic order, a distortion strains the crystal by up to 1.2%, which is averaged out in the structure that is given."]}, "run_times": {"this_property": ["r²SCAN single point (8 atoms, 324 k-points, spin-polarised): 81 s on 8 vCPUs (Intel Xeon).", "NumPy and SciPy, dipolar sum over the spin density: 7 s on 8 vCPUs (Intel Xeon).", "r²SCAN single point with force-theorem magnetic anisotropy, continued from the converged state (8 atoms, 324 k-points, 2,592-point k-mesh for the non-self-consistent bands, spin-polarised): 7.7 min on 8 vCPUs (Intel Xeon).", "Together these used 73 vCPU-minutes."]}}